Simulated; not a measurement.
{"material": "amorphous P₀.₆Ga₀.₄O₂.₁ on 4H-SiC", "family": "amorphous insulators on GaN and silicon carbide", "design": {"channel": "4H-SiC", "host": "P", "guest": "Ga", "share": 0.4, "nitrogen": 0}, "what": "one cell of amorphous P₀.₆Ga₀.₄O₂.₁", "formula": "Ga15O80P23", "method": "Quenched from the melt with the learned potential PET-MAD, which also gave the vibrations, and relaxed with its cell in r²SCAN (our DFT code). The gap with vibrations is from one snapshot, so its difference from the gap at rest is noisy. A gap is at Γ. It passes over one filled level for every 20 anions, and up to as many empty ones that are spread over fewer than ten atoms. The optical permittivity is from r²SCAN in VASP.", "check_against_measurements": {"summary": "Barriers for holes were compared with 18 photoemission values from three groups, mostly of simple oxides on GaN. A change of insulator within one group's values was 0.63 eV off, against 1.03 eV for predicting no change, but among the metal oxides alone it was hardly better than predicting no change. Barriers for electrons failed the same check (1.6 eV off, no better than no change), and oxynitrides, the interface's own dipole and the other properties are unchecked.", "properties": {"barrier for holes": {"bar": "missed, with an error in a change of 0.63 eV, where 0.5 was allowed and predicting no change gives 1.03", "least_change_taken_as_resolved": "0.65 eV"}}, "failed": {"barrier for electrons": "an error in a change of 1.63 eV, against a bar of 0.50 and 1.60 for predicting no change"}}, "known_limit": "Against 12 measured cases on GaN and SiC, ten of this method's conduction edges were within about 0.8 eV, as often high as low. MgO's was about 3 eV too low, and that of an oxide of Al and Ti 1.5 eV too high. So a change in the barrier for electrons between insulators was no better than predicting none.", "caveats": ["By our own rule, a cell is partly crystallised if its cations' strongest Bragg peak is over half a perfect crystal's. Glassy ones have 0.15 to 0.4 of it, and some lie between.", "The hybrid's gaps of these glasses can miss those of real films by about 2 eV either way. Silica's is 9.9 eV against a measured 8.9 (Afanas'ev and Stesmans, 2000), and MgO's barriers on GaN are 2.3 eV for holes and 0.1 for electrons, against a measured 1.2 and 2.8 (Supardan and colleagues, 2019)."], "quench_ps": 15.0, "partly_crystallised": false, "density_g_cm3": 2.645, "optical_permittivity_zz": 2.23, "gap_ev": {"r2scan": 3.871, "hse06": 5.074, "dielectric_dependent_pbe0": 7.942, "dielectric_dependent_pbe0_with_vibrations": 7.874}, "cations": {"Ga": {"anions_around": 4.2, "median_bond_angstrom": 1.863}, "P": {"anions_around": 4.0, "median_bond_angstrom": 1.528}}, "largest_force_left_ev_angstrom": 0.054, "structure_from_learned_potential": {"lattice_angstrom": [[12.467, 0.0, 0.0], [0.0, 12.467, 0.0], [0.0, 0.0, 12.467]], "sites_fractional": [["O", 0.7465, 0.373, 0.1426], ["Ga", 0.8206, 0.3382, 0.7536], ["O", 0.3254, 0.4995, 0.2543], ["O", 0.9146, 0.0722, 0.1481], ["Ga", 0.8257, 0.8525, 0.3258], ["O", 0.9148, 0.3278, 0.6441], ["Ga", 0.4057, 0.4627, 0.7793], ["O", 0.0303, 0.6258, 0.3248], ["O", 0.8202, 0.6104, 0.4334], ["Ga", 0.6848, 0.2149, 0.5132], ["O", 0.1542, 0.1703, 0.8713], ["O", 0.8913, 0.8461, 0.4534], ["O", 0.461, 0.6832, 0.5339], ["O", 0.1134, 0.6543, 0.7483], ["O", 0.3543, 0.6808, 0.1779], ["O", 0.1306, 0.187, 0.1101], ["O", 0.3337, 0.315, 0.0637], ["O", 0.9446, 0.3128, 0.1667], ["P", 0.8107, 0.2106, 0.9337], ["P", 0.743, 0.4247, 0.0279], ["O", 0.3822, 0.3565, 0.8709], ["O", 0.7513, 0.3239, 0.9521], ["O", 0.727, 0.582, 0.7447], ["O", 0.7966, 0.8256, 0.7604], ["O", 0.9634, 0.228, 0.4786], ["Ga", 0.3093, 0.4492, 0.1161], ["P", 0.3425, 0.6152, 0.2852], ["O", 0.805, 0.2038, 0.8114], ["Ga", 0.304, 0.8619, 0.9174], ["Ga", 0.637, 0.0309, 0.9805], ["O", 0.5383, 0.5266, 0.7971], ["P", 0.6843, 0.8687, 0.7939], ["O", 0.102, 0.6397, 0.5485], ["Ga", 0.7995, 0.6989, 0.6909], ["P", 0.6389, 0.5015, 0.734], ["O", 0.5951, 0.795, 0.7744], ["O", 0.4272, 0.9351, 0.8735], ["P", 0.4506, 0.0451, 0.83], ["O", 0.1572, 0.9942, 0.1524], ["O", 0.8082, 0.1198, 0.544], ["O", 0.5678, 0.3208, 0.5165], ["O", 0.2784, 0.755, 0.8154], ["O", 0.3502, 0.1195, 0.8351], ["P", 0.9152, 0.1064, 0.4888], ["O", 0.6239, 0.156, 0.6405], ["P", 0.0453, 0.694, 0.6433], ["O", 0.6589, 0.4998, 0.0029], ["P", 0.1939, 0.8766, 0.1408], ["O", 0.5753, 0.9876, 0.5377], ["P", 0.7242, 0.6824, 0.451], ["P", 0.4287, 0.3587, 0.9889], ["O", 0.7921, 0.2387, 0.2782], ["O", 0.4261, 0.4023, 0.6431], ["O", 0.7488, 0.1271, 0.994], ["O", 0.8976, 0.6314, 0.885], ["P", 0.1087, 0.5727, 0.0172], ["P", 0.9028, 0.3312, 0.5231], ["O", 0.0385, 0.6517, 0.0743], ["O", 0.5168, 0.976, 0.3455], ["O", 0.997, 0.038, 0.5486], ["O", 0.3151, 0.8753, 0.1853], ["O", 0.5713, 0.0073, 0.1022], ["P", 0.2231, 0.1098, 0.1302], ["O", 0.1759, 0.5077, 0.0925], ["O", 0.0399, 0.4962, 0.947], ["O", 0.5086, 0.813, 0.1982], ["O", 0.1285, 0.8031, 0.2108], ["O", 0.2996, 0.128, 0.2152], ["O", 0.4574, 0.6291, 0.3342], ["O", 0.477, 0.0339, 0.7056], ["Ga", 0.1285, 0.7053, 0.4152], ["P", 0.84, 0.3371, 0.2234], ["P", 0.4053, 0.7955, 0.1408], ["O", 0.1961, 0.8398, 0.0257], ["O", 0.909, 0.0663, 0.3741], ["O", 0.4023, 0.7927, 0.0212], ["O", 0.9025, 0.4336, 0.827], ["O", 0.7189, 0.7184, 0.5664], ["O", 0.1854, 0.6295, 0.9335], ["Ga", 0.9276, 0.53, 0.3781], ["P", 0.5265, 0.0622, 0.4319], ["O", 0.216, 0.9726, 0.862], ["P", 0.5155, 0.4163, 0.5625], ["P", 0.5908, 0.0401, 0.6483], ["O", 0.6735, 0.9763, 0.7134], ["O", 0.4192, 0.4829, 0.0231], ["O", 0.6984, 0.9208, 0.9041], ["O", 0.6819, 0.3875, 0.7498], ["O", 0.0439, 0.8148, 0.6403], ["O", 0.8534, 0.4375, 0.2907], ["O", 0.8603, 0.4772, 0.0189], ["O", 0.6017, 0.498, 0.6102], ["O", 0.9343, 0.6455, 0.6583], ["O", 0.8816, 0.7857, 0.21], ["O", 0.9639, 0.4274, 0.4785], ["P", 0.2215, 0.6494, 0.8124], ["Ga", 0.8226, 0.0889, 0.2547], ["Ga", 0.0038, 0.7192, 0.2038], ["P", 0.9162, 0.519, 0.9109], ["O", 0.1282, 0.8455, 0.4316], ["O", 0.4701, 0.4871, 0.4663], ["O", 0.9268, 0.2209, 0.9678], ["O", 0.2765, 0.0833, 0.0162], ["O", 0.4305, 0.1167, 0.4696], ["O", 0.2881, 0.5566, 0.7732], ["O", 0.532, 0.3045, 0.0015], ["Ga", 0.986, 0.1838, 0.0989], ["Ga", 0.5948, 0.945, 0.2263], ["O", 0.6241, 0.6027, 0.4292], ["O", 0.7394, 0.9649, 0.2687], ["Ga", 0.0153, 0.8938, 0.5079], ["O", 0.5462, 0.0974, 0.8814], ["P", 0.2349, 0.0896, 0.8923], ["P", 0.5013, 0.611, 0.4526], ["O", 0.6275, 0.1319, 0.4055], ["O", 0.2608, 0.6585, 0.3611], ["O", 0.7055, 0.7682, 0.3677], ["O", 0.7836, 0.3292, 0.4932]]}, "structure_after_r2scan": {"lattice_angstrom": [[11.968, 0.307, 0.161], [0.307, 12.37, -0.066], [0.161, -0.066, 12.892]], "sites_fractional": [["O", 0.7507, 0.3555, 0.1388], ["Ga", 0.8447, 0.3386, 0.7488], ["O", 0.3487, 0.4908, 0.2182], ["O", 0.9055, 0.0805, 0.1481], ["Ga", 0.8105, 0.8592, 0.3423], ["O", 0.937, 0.3404, 0.6362], ["Ga", 0.4113, 0.4493, 0.8109], ["O", 0.0323, 0.6184, 0.3174], ["O", 0.8265, 0.6208, 0.4398], ["Ga", 0.682, 0.2264, 0.5222], ["O", 0.12, 0.1453, 0.8835], ["O", 0.8823, 0.8585, 0.4617], ["O", 0.4386, 0.7165, 0.4904], ["O", 0.1458, 0.6558, 0.72], ["O", 0.3919, 0.6758, 0.1698], ["O", 0.1343, 0.1839, 0.1124], ["O", 0.318, 0.3098, 0.046], ["O", 0.9548, 0.3162, 0.1825], ["P", 0.8081, 0.2216, 0.9331], ["P", 0.7301, 0.4235, 0.0378], ["O", 0.4056, 0.31, 0.8577], ["O", 0.7335, 0.3344, 0.949], ["O", 0.7346, 0.5798, 0.7505], ["O", 0.8118, 0.8299, 0.7623], ["O", 0.9732, 0.2278, 0.4764], ["Ga", 0.3139, 0.4522, 0.0858], ["P", 0.363, 0.6016, 0.2644], ["O", 0.8232, 0.2119, 0.8153], ["Ga", 0.313, 0.8478, 0.9235], ["Ga", 0.6254, 0.0448, 0.9769], ["O", 0.5487, 0.5136, 0.8145], ["P", 0.6913, 0.8746, 0.7916], ["O", 0.1061, 0.6315, 0.5344], ["Ga", 0.8018, 0.6993, 0.6985], ["P", 0.6459, 0.5004, 0.7375], ["O", 0.6085, 0.7936, 0.7726], ["O", 0.426, 0.9219, 0.8569], ["P", 0.4379, 0.0355, 0.8201], ["O", 0.1558, 0.9882, 0.1436], ["O", 0.8121, 0.1254, 0.5412], ["O", 0.563, 0.339, 0.5305], ["O", 0.2968, 0.7346, 0.8289], ["O", 0.3217, 0.0999, 0.8215], ["P", 0.9236, 0.1084, 0.4842], ["O", 0.6197, 0.1607, 0.6433], ["P", 0.0564, 0.6902, 0.6317], ["O", 0.6344, 0.499, 0.0427], ["P", 0.1938, 0.8667, 0.1417], ["O", 0.578, 0.9969, 0.534], ["P", 0.7203, 0.688, 0.4663], ["P", 0.4285, 0.3219, 0.9761], ["O", 0.793, 0.2486, 0.291], ["O", 0.4174, 0.4191, 0.6641], ["O", 0.7448, 0.133, 0.9801], ["O", 0.8954, 0.6255, 0.8892], ["P", 0.0977, 0.5924, 0.0109], ["P", 0.9119, 0.3357, 0.5206], ["O", 0.018, 0.6598, 0.0782], ["O", 0.5105, 0.0007, 0.3475], ["O", 0.0096, 0.0371, 0.5394], ["O", 0.3147, 0.8639, 0.1919], ["O", 0.5727, 0.0196, 0.1019], ["P", 0.228, 0.0979, 0.1204], ["O", 0.2006, 0.5531, 0.066], ["O", 0.0395, 0.4924, 0.9669], ["O", 0.5214, 0.8269, 0.204], ["O", 0.1184, 0.804, 0.2099], ["O", 0.3172, 0.107, 0.1929], ["O", 0.4737, 0.5956, 0.3264], ["O", 0.4717, 0.0333, 0.7006], ["Ga", 0.1346, 0.6923, 0.4038], ["P", 0.8389, 0.3413, 0.2292], ["P", 0.4224, 0.7987, 0.1438], ["O", 0.2065, 0.8196, 0.0338], ["O", 0.9177, 0.0698, 0.3724], ["O", 0.4249, 0.8057, 0.028], ["O", 0.9162, 0.4242, 0.8378], ["O", 0.717, 0.7173, 0.5799], ["O", 0.1309, 0.6573, 0.9114], ["Ga", 0.9241, 0.529, 0.3705], ["P", 0.5222, 0.0791, 0.4382], ["O", 0.2019, 0.948, 0.873], ["P", 0.5055, 0.4348, 0.5813], ["P", 0.5904, 0.0438, 0.6442], ["O", 0.6762, 0.975, 0.7048], ["O", 0.4231, 0.4553, 0.9808], ["O", 0.693, 0.9334, 0.8954], ["O", 0.6985, 0.3851, 0.7331], ["O", 0.0507, 0.8118, 0.627], ["O", 0.8362, 0.4509, 0.2848], ["O", 0.8463, 0.4788, 0.0193], ["O", 0.5935, 0.5152, 0.6256], ["O", 0.9463, 0.6429, 0.664], ["O", 0.8621, 0.7823, 0.23], ["O", 0.9695, 0.4258, 0.4641], ["P", 0.2188, 0.6446, 0.8168], ["Ga", 0.8227, 0.0956, 0.2633], ["Ga", 0.9935, 0.7198, 0.2106], ["P", 0.9153, 0.5129, 0.9183], ["O", 0.1293, 0.8336, 0.418], ["O", 0.4519, 0.5089, 0.4938], ["O", 0.9185, 0.2398, 0.983], ["O", 0.2751, 0.0701, 0.0051], ["O", 0.4216, 0.1334, 0.4839], ["O", 0.2756, 0.5333, 0.8163], ["O", 0.5278, 0.2639, 0.0155], ["Ga", 0.9834, 0.1881, 0.102], ["Ga", 0.5889, 0.9667, 0.2269], ["O", 0.6236, 0.6027, 0.4466], ["O", 0.7337, 0.9777, 0.2789], ["Ga", 0.0188, 0.8902, 0.5019], ["O", 0.524, 0.0951, 0.8773], ["P", 0.2141, 0.068, 0.8931], ["P", 0.4936, 0.6192, 0.447], ["O", 0.6239, 0.1498, 0.4142], ["O", 0.2679, 0.6446, 0.332], ["O", 0.6901, 0.7779, 0.3927], ["O", 0.7861, 0.3374, 0.5045]]}, "run_times": ["r²SCAN and HSE06 on the channel's crystal in our DFT code (8 atoms): 8 s on 16 vCPUs (Intel Xeon).", "melt, quench and vibrations of the glass with PET-MAD, 6 runs (118 atoms): 2,053 to 2,282 s each on 4 vCPUs (AMD EPYC).", "r²SCAN relaxation of the glass in our DFT code, 6 runs (118 atoms): 238 to 796 s each on 16 vCPUs (AMD EPYC, Intel Xeon).", "levels of the glass in our DFT code, once with HSE06 and twice with dielectric-dependent PBE0, 6 runs (118 atoms): 282 to 841 s each on 16 vCPUs (AMD EPYC, Intel Xeon).", "melt and quench of the insulator on the channel with PET-MAD, 10 runs (285 atoms): 935 to 1,961 s each on 16 vCPUs (AMD EPYC).", "r²SCAN relaxation of the stack in our DFT code, 10 runs (381 atoms): 214 to 496 s each on 16 vCPUs (AMD EPYC, Intel Xeon)."]}